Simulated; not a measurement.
{"formula": "La3ZnGe2", "space_group": "Pnma", "property": "electric field gradients and quadrupole couplings", "method": {"name": "r²SCAN", "program": "dft", "known_error": "In our tests on 74 crystals, none a known magnet or with a U, 83 quadrupole couplings lay typically 10% from the measured ones, but small ones can be far off, and in four salts with nearly degenerate d orbitals Fe's Mössbauer splittings were mostly 1.6 to 3 times too large."}, "notes": ["The gradients are for atoms at rest. Vzz is the tensor's principal value of largest size. A coupling is the size of eQVzz/h, for the isotope's tabulated quadrupole moment Q (Stone, IAEA, INDC(NDS)-0833, 2021). A site's number counts its element's sites in the structure's order.", "The gradients are those of the magnetic state, whose order, uneven filling of the orbitals or slight distortion can give a site a gradient or an asymmetry that the structure's symmetry forbids. Where it makes a site's atoms differ, the largest is given. An NQR line leaves out the hyperfine field of that order, which would split it.", "The remaining notes are on the crystal's structure and ground state.", "r²SCAN can give a metal moments that are too large, or that the real one lacks, and can choose the wrong order."], "caution": "Some of these results are doubtful; see the notes after them.", "values": {"sites": {"La1": {"Vzz_1e21_V_per_m2": 2.62, "asymmetry": 0.98, "isotope": "139La", "quadrupole_coupling_size_MHz": 13.1, "highest_NQR_line_MHz": 2.51}, "La2": {"Vzz_1e21_V_per_m2": 4.81, "asymmetry": 0.57, "Vzz_axis": "at 89° to its shortest bond (to Zn)", "isotope": "139La", "quadrupole_coupling_size_MHz": 24.0, "highest_NQR_line_MHz": 4.96}, "La3": {"Vzz_1e21_V_per_m2": 13.2, "asymmetry": 0.31, "Vzz_axis": "towards a neighbouring Ge", "isotope": "139La", "quadrupole_coupling_size_MHz": 65.6, "highest_NQR_line_MHz": 13.9}, "Zn": {"Vzz_1e21_V_per_m2": 0.42, "asymmetry": 0.01, "isotope": "67Zn", "quadrupole_coupling_size_MHz": 1.25, "highest_NQR_line_MHz": 0.375}, "Ge1": {"Vzz_1e21_V_per_m2": -6.52, "asymmetry": 0.81, "isotope": "73Ge", "quadrupole_coupling_size_MHz": 30.9, "highest_NQR_line_MHz": 4.87}, "Ge2": {"Vzz_1e21_V_per_m2": 5.47, "asymmetry": 0.61, "isotope": "73Ge", "quadrupole_coupling_size_MHz": 25.9, "highest_NQR_line_MHz": 4.19}}}, "structure": {"cell": {"a": 12.298, "b": 4.369, "c": 12.196}, "sites": [["La", "4c", 0.059, 0.25, 0.1176], ["La", "4c", 0.1953, 0.25, 0.8015], ["La", "4c", 0.3771, 0.25, 0.0652], ["Zn", "4c", 0.1416, 0.25, 0.3559], ["Ge", "4c", 0.3018, 0.25, 0.4952], ["Ge", "4c", 0.4683, 0.25, 0.8221]], "relaxed_in": "r²SCAN", "starting_structure": "a calculated one from the Alexandria database"}, "ground_state": {"method": "r²SCAN", "program": "dft", "energy_above_hull_meV_per_atom": 54, "magnetic_order": "ferromagnetic"}, "notes_on_the_results": {"notes": ["At Zn, Ge1 and Ge2, a coarser mesh of k-points may change the gradient by up to a quarter, or by 0.04 × 10²¹ V/m² where it is small.", "Where the asymmetry is near 1, Vzz's sign and axis say little."]}, "run_times": {"this_property": ["r²SCAN single point with electric field gradients, 2 runs (24 atoms, spin-polarised): 2.9 min (144 k-points) and 5.2 min (288 k-points) on 16 vCPUs (Intel Xeon)."]}}